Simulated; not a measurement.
{"formula": "LiCaCoF6", "space_group": "C2/c", "property": "phonon spectrum", "method": {"name": "harmonic phonons by finite displacements in r²SCAN+U", "program": "Our DFT code for the forces and phonopy 4.13 for the interpolation, with our own scripts for the force constants and sums", "known_error": "In our tests of r²SCAN, 11 of 136 crystals with a measured structure had an imaginary mode, and in 7 crystals whose lowest mode was at 20i to 73i cm⁻¹, VASP's lay within 9 cm⁻¹ of it."}, "notes": ["The force constants are from frozen waves at 6 distinct wavevectors, on a superlattice that is at least 10 Å across.", "The LO–TO splitting is from Born charges and ε∞ found by perturbation theory in our DFT code with PBEsol+U, on the crystal as relaxed in PBEsol+U, with a U of 3.32 eV on Co, so the longitudinal modes and the highest frequency are less sure than the rest.", "The optical frequencies at Γ are without the shift of the longitudinal modes.", "The zone's boundary is listed only where a wave doubles the cell.", "The dispersion's lines are in the reciprocal axes of the conventional cell, and run from Γ up to the wave that doubles the primitive cell. A point with * is interpolated, which is least sure for the lowest branches, and can make a real mode imaginary. At ζ = 0 the longitudinal modes have their shift for that direction.", "A negative frequency is an imaginary one.", "Wavevectors q are in the reciprocal axes of the conventional cell. After ≡ comes the shortest equivalent one.", "The remaining notes are on the crystal's structure and ground state.", "In our tests on five chlorides and bromides, the gap in r²SCAN with a U was up to 1.5 eV too narrow. We have tested no fluoride, whose gap may be several eV too narrow.", "r²SCAN+U can choose the wrong magnetic order, or give one to a crystal that really has none.", "With a U, an order of the d orbitals can distort a crystal far more than it really does."], "caution": "Some of these results are doubtful; see the notes after them.", "values": {"has_imaginary_modes": true, "most_imaginary_frequency_cm-1": -86, "most_imaginary_at": "q = (1, 0, 0) ≡ (0, 1, 0)", "highest_frequency_cm-1": 603, "optical_frequencies_at_gamma_cm-1": [-63, 76, 91, 116, 117, 117, 124, 126, 150, 151, 159, 160, 180, 183, 204, 208, 215, 220, 221, 233, 239, 244, 245, 248, 268, 269, 272, 279, 295, 322, 324, 328, 330, 331, 332, 336, 370, 381, 387, 395, 396, 408, 410, 464, 473, 477, 480, 497, 537, 551, 595], "highest_longitudinal_frequency_at_gamma_cm-1": 603, "frequencies_at_zone_boundary_cm-1": {"q = (1, 0, 0) ≡ (0, 1, 0)": [-86, 56, 65, 80, 103, 105, 113, 116, 125, 127, 134, 138, 151, 166, 174, 175, 175, 188, 192, 195, 198, 219, 230, 242, 253, 264, 264, 264, 284, 284, 286, 288, 301, 309, 316, 331, 364, 378, 381, 384, 384, 396, 398, 403, 426, 429, 476, 482, 502, 506, 509, 539, 557, 567], "q = (0, 0, 1/2)": [39, 39, 59, 59, 76, 76, 84, 84, 135, 135, 138, 138, 161, 161, 172, 172, 175, 175, 218, 218, 226, 226, 234, 234, 238, 238, 267, 267, 273, 273, 297, 297, 327, 327, 329, 329, 331, 331, 364, 364, 384, 384, 396, 396, 409, 409, 474, 474, 476, 476, 543, 543, 600, 600], "q = (1/2, 1/2, 0)": [59, 62, 72, 82, 97, 109, 109, 126, 134, 134, 137, 147, 155, 177, 180, 183, 183, 191, 196, 200, 211, 216, 227, 236, 252, 262, 263, 268, 279, 286, 288, 295, 295, 307, 309, 324, 329, 344, 364, 385, 390, 392, 414, 416, 432, 443, 478, 479, 498, 505, 512, 539, 556, 563], "q = (1, 0, 1/2) ≡ (0, 1, 1/2)": [61, 61, 81, 81, 100, 100, 112, 112, 124, 124, 136, 136, 138, 138, 177, 177, 182, 182, 195, 195, 204, 204, 243, 243, 256, 256, 270, 270, 279, 279, 289, 289, 304, 304, 326, 326, 365, 365, 385, 385, 388, 388, 400, 400, 436, 436, 468, 468, 503, 503, 539, 539, 554, 554], "q = (1/2, 1/2, 1/2)": [72, 78, 81, 88, 97, 106, 109, 113, 122, 126, 136, 138, 154, 164, 184, 184, 194, 198, 203, 205, 206, 211, 231, 235, 255, 255, 266, 268, 274, 286, 288, 290, 303, 307, 313, 316, 332, 335, 380, 381, 388, 389, 405, 419, 437, 445, 475, 480, 494, 494, 533, 544, 551, 553]}, "dispersion_cm-1": {"(ζ, 0, 0)": {"ζ = 0": [-56, 0, 0, 0, 76, 91, 116, 117, 117, 124, 127, 150, 151, 159, 172, 182, 183, 204, 208, 215, 220, 221, 233, 241, 244, 245, 248, 268, 269, 272, 290, 301, 322, 324, 328, 330, 331, 332, 354, 370, 381, 387, 397, 408, 410, 434, 473, 477, 480, 488, 537, 551, 582, 595], "ζ = 1/2*": [67, 75, 86, 90, 101, 105, 107, 110, 124, 127, 130, 142, 160, 163, 166, 183, 190, 192, 199, 210, 213, 222, 243, 243, 257, 259, 262, 268, 274, 277, 279, 292, 297, 307, 324, 325, 329, 335, 374, 378, 392, 398, 406, 411, 424, 445, 470, 484, 498, 501, 522, 545, 547, 565], "ζ = 1": [-86, 56, 65, 80, 103, 105, 113, 116, 125, 127, 134, 138, 151, 166, 174, 175, 175, 188, 192, 195, 198, 219, 230, 242, 253, 264, 264, 264, 284, 284, 286, 288, 301, 309, 316, 331, 364, 378, 381, 384, 384, 396, 398, 403, 426, 429, 476, 482, 502, 506, 509, 539, 557, 567]}, "(0, ζ, 0)": {"ζ = 0": [-63, 0, 0, 0, 76, 91, 116, 117, 119, 124, 126, 151, 159, 160, 170, 180, 186, 204, 208, 215, 220, 221, 233, 239, 244, 245, 248, 268, 269, 279, 291, 295, 322, 324, 328, 330, 331, 336, 350, 371, 381, 390, 395, 397, 410, 441, 464, 477, 480, 497, 537, 551, 584, 595], "ζ = 1/2*": [-48, 41, 68, 89, 97, 99, 104, 104, 122, 128, 141, 142, 147, 154, 172, 174, 181, 188, 190, 208, 210, 217, 244, 249, 252, 256, 257, 273, 273, 279, 285, 290, 303, 316, 324, 331, 339, 349, 363, 381, 384, 389, 398, 410, 416, 440, 466, 484, 494, 499, 540, 550, 554, 579], "ζ = 1": [-86, 56, 65, 80, 103, 105, 113, 116, 125, 127, 134, 138, 151, 166, 174, 175, 175, 188, 192, 195, 198, 219, 230, 242, 253, 264, 264, 264, 284, 284, 286, 288, 301, 309, 316, 331, 364, 378, 381, 384, 384, 396, 398, 403, 426, 429, 476, 482, 502, 506, 509, 539, 557, 567]}, "(0, 0, ζ)": {"ζ = 0": [-63, 0, 0, 0, 76, 91, 116, 117, 117, 124, 149, 150, 151, 159, 161, 180, 183, 204, 208, 215, 220, 222, 233, 239, 244, 245, 248, 268, 269, 272, 280, 322, 324, 325, 328, 331, 332, 336, 351, 370, 381, 387, 395, 397, 408, 410, 471, 473, 477, 480, 537, 551, 595, 599], "ζ = 1/4*": [-44, 29, 32, 45, 70, 82, 104, 108, 124, 127, 145, 148, 155, 157, 166, 172, 180, 198, 210, 217, 221, 222, 232, 237, 241, 243, 265, 268, 271, 273, 277, 317, 326, 326, 326, 328, 332, 335, 357, 368, 382, 386, 395, 396, 408, 410, 472, 474, 476, 479, 539, 548, 597, 600], "ζ = 1/2": [39, 39, 59, 59, 76, 76, 84, 84, 135, 135, 138, 138, 161, 161, 172, 172, 175, 175, 218, 218, 226, 226, 234, 234, 238, 238, 267, 267, 273, 273, 297, 297, 327, 327, 329, 329, 331, 331, 364, 364, 384, 384, 396, 396, 409, 409, 474, 474, 476, 476, 543, 543, 600, 600]}}, "density_of_states": {"bin_width_cm-1": 40, "percent_of_modes": [1, 5, 10, 10, 10, 8, 11, 9, 6, 8, 6, 3, 5, 5, 2, 0], "percent_imaginary": 0.3}, "mean_frequency_cm-1": null, "zero_point_energy_meV_per_atom": null, "vibrational_entropy_J_per_K_mol_atoms": null, "isochoric_heat_capacity_J_per_K_mol_atoms": null}, "structure": {"cell": {"a": 5.115, "b": 8.706, "c": 9.84, "beta": 90.2}, "sites": [["Li", "4e", 0, 0.3306, 0.25], ["Ca", "4a", 0, 0, 0], ["Co", "4e", 0, 0.6668, 0.25], ["F", "8f", 0.1446, 0.493, 0.8599], ["F", "8f", 0.1697, 0.1849, 0.8611], ["F", "8f", 0.1872, 0.1744, 0.3602]], "relaxed_in": "r²SCAN+U (U = 2.3 eV on Co)", "starting_structure": "a calculated one from the Materials Project"}, "ground_state": {"method": "r²SCAN+U", "program": "our DFT code", "energy_above_hull_meV_per_atom": 7, "magnetic_order": "antiferromagnetic", "kind_of_order_is_decided_in_this_method": false}, "notes_on_the_results": {"notes": ["There are imaginary modes at 2 of the 6 wavevectors that were calculated. The lowest calculated mode is 86i cm⁻¹ at the zone-boundary point q = (1, 0, 0) ≡ (0, 1, 0). It has 69% of its kinetic energy on F and 23% on Li. Li moves furthest. So the crystal would distort at 0 K, unless zero-point motion prevents it. Heat can make such a structure stable, which harmonic phonons can't show.", "The sums over the modes don't count as values, since they need every mode to be real. With every imaginary mode, which is 0.3% of all, taken as a real one of the same size, the sums over the zone give a mean frequency of 278 cm⁻¹, a zero-point energy of 51.7 meV per atom, and at 298 K an entropy of 23.8 and a heat capacity of 21.0 J/(K·mol of atoms). The lowest gap in the spectrum runs from 458 to 464 cm⁻¹.", "The forces are those of its calculated antiferromagnetic order at 0 K.", "Its d or f orbitals are ordered, and how its modes split depends on which of their states the search found.", "The remaining notes are on the crystal's structure and ground state.", "The crystal's relaxation began in space group P-31c with 18 atoms in the primitive cell, and didn't keep that symmetry.", "The magnetic order is undecided, since the lowest states are too close to rank with confidence.", "The gap depends on the order: in r²SCAN+U and on the same k-points, another state, with a net moment of 4.0 μB per formula unit, has a gap that is 0.06 eV narrower."]}, "run_times": {"this_property": ["Our DFT code, r²SCAN+U single point, 134 runs (spin-polarised): from 25 s (18 atoms, 128 k-points) to 2.4 min (36 atoms, 64 k-points) on 16 vCPUs (AMD EPYC), summing to 2.7 h.", "Our DFT code, PBEsol+U single point, 4 runs (18 atoms, spin-polarised): from 14 s (24 k-points, light settings) to 25 s (42 k-points) on 4 vCPUs (AMD EPYC), summing to 76 s.", "Our DFT code, PBEsol+U search for the lowest filling of the orbitals, 2 runs (18 atoms, 12 k-points, spin-polarised, light settings): 12 to 19 s each on 4 vCPUs (AMD EPYC).", "Our DFT code, PBEsol+U relaxation, 2 runs (18 atoms, spin-polarised): 17 s (42 k-points, 8 steps) and 27 s (180 k-points, 2 steps) on 16 vCPUs (AMD EPYC).", "Our DFT code, PBEsol+U single point with band energies, 2 runs (18 atoms, 180 k-points, spin-polarised): 24 s (bands at 25 k-points) and 26 s (bands at 79 k-points) on 16 vCPUs (AMD EPYC).", "Our DFT code, PBEsol+U DFPT permittivity and Born charges with their ground state (18 atoms, 75 k-points, 144-point k-mesh for the field's response in a reduced basis, spin-polarised): 4.3 min on 16 vCPUs (AMD EPYC).", "phonopy, phonon spectrum and thermal properties from given force constants (18 atoms): 8 s on 4 vCPUs (AMD EPYC).", "phonopy, phonon density of states from given force constants (18 atoms): 4 s on 4 vCPUs (AMD EPYC).", "phonopy, phonon dispersion from given force constants (18 atoms): 3 s on 4 vCPUs (AMD EPYC).", "Together these used 44 vCPU-hours."]}}